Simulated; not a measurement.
{"formula": "AlGeP", "space_group": "P3m1", "property": "surface energy and band edges", "of": {"face": "(1 0 -1 0)", "terminations": ["half a plane of AlGe, with AlP at 1.13 Å beneath it as cut", "half a plane of AlGe, with GeP at 1.13 Å beneath it as cut"]}, "method": {"name": "r²SCAN on a slab", "program": "dft"}, "notes": ["The cut leaves half of one plane on each side, and a face that ends in a whole plane can have very different values.", "The cut breaks 6.6 Al–P (2.39 to 2.40 Å) and 4.0 Ge–Ge (2.42 Å) bonds per nm², for the two new faces together.", "The slab's two sides differ, so its energy and stress are their means, and any pair of numbers is in the order of the terminations.", "The slab is bare and stoichiometric. A learned potential (PET-OMat) chose its cut."], "caution": "Some of these results are doubtful; see the notes after them.", "values": {"mean_surface_energy_J_per_m2": null, "ionisation_energy_eV": null, "electron_affinity_eV": null}, "structure": {"cell": {"a": 3.92, "c": 9.641}, "sites": [["Al", "1a", 0, 0, 0], ["Al", "1b", "1/3", "2/3", 0.3268], ["Ge", "1a", 0, 0, 0.7411], ["Ge", "1c", "2/3", "1/3", 0.6521], ["P", "1b", "1/3", "2/3", 0.0816], ["P", "1c", "2/3", "1/3", 0.4067]], "relaxed_in": "r²SCAN", "starting_structure": "a calculated one from the Alexandria database", "slab": {"atoms": 84, "thickness_A": 23.8, "surface_cell": {"a": 7.84, "b": 9.64, "gamma": 90.0}}}, "ground_state": {"method": "r²SCAN", "program": "dft", "energy_above_hull_meV_per_atom": 63, "magnetic_order": "none"}, "notes_on_the_results": {"notes": ["As cut, the slab has an electric field inside, from a polar cut or from charge that passes between its sides, and it wasn't relaxed. Another termination of this face needn't have one. Such a field tilts a slab's levels, and makes its energy depend on its thickness. So its figures are unreliable, and none is given as a value.", "The remaining notes are on the crystal's structure and ground state.", "At its size, the gap in r²SCAN is typically 20 to 40% too narrow, by our tests, and can be under half the real one."], "on_the_method": {"known_error": "None applies, since it gives no value."}}, "run_times": {"this_property": ["The learned potential PET-OMat, first guess at the structure, which DFT may not use (6 atoms): 6 s on 4 vCPUs (AMD EPYC).", "The learned potential PET-OMat, screening and relaxations of candidate slabs, 6 runs (at most 128 atoms): from 29 s (1 face) to 4.8 min (14 faces) on 16 vCPUs, summing to 9.7 min.", "r²SCAN relaxation in a fixed cell, 8 runs (cell with vacuum): from 23 s (36 atoms, 6 k-points, 6 steps) to 4.7 min (84 atoms, 20 k-points, 8 steps) on 16 vCPUs (AMD EPYC), summing to 15 min.", "r²SCAN single point, 23 runs: from 14 s (18 atoms, 196 k-points, cell with vacuum) to 4.0 min (84 atoms, 42 k-points, cell with vacuum) on 16 vCPUs (AMD EPYC), summing to 34 min.", "r²SCAN single point, 8 runs: from 6 s (6 atoms, 108 k-points) to 63 s (6 atoms, 1,764 k-points) on 4 vCPUs (AMD EPYC), summing to 2.6 min.", "r²SCAN single point (6 atoms, 270 k-points): 20 s on 4 vCPUs (Intel Xeon 6975P-C).", "r²SCAN single point with band energies, 2 runs (bands at 17 k-points, cell with vacuum): 65 s (54 atoms, 15 k-points) and 4.6 min (84 atoms, 42 k-points) on 16 vCPUs (AMD EPYC).", "r²SCAN single point with band energies, 2 runs (6 atoms, bands at 1 k-point): 5 s (81 k-points) and 6 s (144 k-points) on 4 vCPUs (AMD EPYC).", "HSE06 single point, 4 runs: from 9 s (6 atoms, 144 k-points) to 3.1 min (60 atoms, 6 k-points, cell with vacuum) on 16 vCPUs (AMD EPYC), summing to 7.5 min.", "Together these used 20 vCPU-hours.", "These runs were for 8 cuts of its faces together."]}}